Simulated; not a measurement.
{"formula": "KMgF3", "space_group": "Pm-3m", "property": "the optical frequencies, with the atoms that move in each", "method": {"name": "lattice dynamics at Γ, starting from the crystal as relaxed in r²SCAN-L", "program": "VASP 6.6.1", "run_in": "r²SCAN-L", "as_run": ["VASP calculated the vibrations at Γ from displacements in r²SCAN-L, for the relaxed crystal."], "in_general": "The harmonic frequencies at the zone centre of the primitive cell are calculated in the ground state's own method and magnetic order, for a metal or an insulator. They leave out the longitudinal shift, anharmonicity and the rest of the zone, so they can't show that a crystal is stable. Against 15 or more crystals' measurements, r²SCAN's and HSE06's highest frequency was typically 2 or 3% off, more if soft. Our DFT code gives the force constants, or VASP the forces on displaced atoms, from which our own scripts take them. The scripts impose the crystal's symmetry and the acoustic sum rule, and find the modes."}, "notes": ["VASP calculated the vibrations at Γ from displacements in r²SCAN-L, for the relaxed crystal."], "structure": {"cell": {"a": 3.978}, "sites": [["K", "1a", 0, 0, 0], ["Mg", "1b", 0.5, 0.5, 0.5], ["F", "3c", 0, 0.5, 0.5]], "relaxed_in": "r²SCAN-L", "starting_structure": "a measured one from the Crystallography Open Database"}, "values": {"lowest_optical_vibration_at_Γ_in_cm⁻¹": 158, "highest_vibration_at_Γ_without_the_longitudinal_shift_in_cm⁻¹": 473}, "notes_on_the_results": {"notes": ["Optical vibrations at Γ in cm⁻¹, each with the element that has the largest share of its kinetic energy: 158 (×3, 67% K), 193 (×3, 100% F), 292 (×3, 55% F), 473 (×3, 70% F). In a polar crystal these are the transverse frequencies.", "Each element's frequency in cm⁻¹, if one of its atoms moved in every primitive cell, all in step, with the other atoms held, as a root mean square over sites and directions: K 131, Mg 325 and F 287. That leaves out the forces between an atom and its own copies, the nearest 4.0 Å away, so an atom that moved alone could be far faster. The root mean square of all the frequencies at Γ, with the three acoustic ones as zero, is 272 cm⁻¹."]}, "run_times": {"this_calculation": ["VASP, r²SCAN-L forces in one displaced cell for Γ phonons, 8 runs (5 atoms, 128 k-points): 28 to 57 s each on 16 vCPUs (AMD EPYC), summing to 5.1 min."]}}